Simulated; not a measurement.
{"formula": "CaGa2O4", "space_group": "Pnma", "property": "electronic permittivity and Born charges", "method": {"name": "HSE06 perturbation theory, with the ions held, on the structure from r²SCAN", "program": "dft", "known_error": "In our tests of HSE06 on 19 crystals without moments, the electronic permittivity was typically 2% from the measured one, and at worst 35% too low."}, "notes": ["The indices and the reflectance, at normal incidence, hold well below the gap and above the vibrations, and the polarisability is by Clausius and Mossotti's relation. A single permittivity is a mean over directions, and the single index and the reflectance follow from the mean electronic permittivity. The principal indices are listed lowest first, and the birefringence is their spread.", "Tensors have x along a and y in the plane of a and b, and a Born tensor is that of the atom at its site's listed position, with a row for each direction of the field. An element's sites are numbered in the structure's order.", "The structure's stability wasn't tested in HSE06.", "The remaining notes are on the crystal's structure and ground state.", "A real form can lie above another if it is made at high pressure or temperature. DFT can also misrank two forms, as r²SCAN puts rutile above anatase, and hcp Co above bcc.", "The gap in r²SCAN is typically 20 to 30% too narrow, by our tests."], "values": {"electronic_permittivity": 3.8, "refractive_index": 1.95, "principal_refractive_indices": [1.934, 1.94, 1.971], "birefringence": 0.037, "reflectance_below_the_gap": 0.103, "electronic_polarisability_Å3_per_formula_unit": 8.27, "electronic_permittivity_tensor": [[3.74, 0, 0], [0, 3.88, 0], [0, 0, 3.76]], "born_charges_e": [{"site": "Ca", "mean": 2.44, "tensor": [[2.59, 0, -0.01], [0, 2.3, 0], [0.09, 0, 2.42]]}, {"site": "Ga1", "mean": 3.26, "tensor": [[3.03, 0, -0.08], [0, 3.45, 0], [-0.05, 0, 3.32]]}, {"site": "Ga2", "mean": 3.24, "tensor": [[3.16, 0, -0.24], [0, 3.46, 0], [-0.17, 0, 3.1]]}, {"site": "O1", "mean": -2.2, "tensor": [[-2.13, 0, -0.1], [0, -2.34, 0], [0, 0, -2.13]]}, {"site": "O2", "mean": -2.29, "tensor": [[-2.59, 0, -0.1], [0, -2.36, 0], [-0.05, 0, -1.91]]}, {"site": "O3", "mean": -2.23, "tensor": [[-2.06, 0, 0.06], [0, -2.38, 0], [0.04, 0, -2.25]]}, {"site": "O4", "mean": -2.23, "tensor": [[-2.0, 0, 0.26], [0, -2.14, 0], [0.28, 0, -2.55]]}]}, "measured": ["Measured on Ca(GaO2)2 (phase not stated): refractive index 1.778 (at 589 nm, greatest principal value)."], "structure": {"cell": {"a": 9.114, "b": 2.984, "c": 10.565}, "sites": [["Ca", "4c", 0.2426, 0.25, 0.1547], ["Ga", "4c", 0.0644, 0.25, 0.3884], ["Ga", "4c", 0.0822, 0.25, 0.8959], ["O", "4c", 0.0817, 0.25, 0.5722], ["O", "4c", 0.2959, 0.25, 0.8393], ["O", "4c", 0.3824, 0.25, 0.5222], ["O", "4c", 0.4733, 0.25, 0.2836]], "relaxed_in": "r²SCAN", "starting_structure": "a calculated one from the Materials Project"}, "ground_state": {"method": "r²SCAN", "program": "dft", "energy_above_hull_meV_per_atom": 8, "magnetic_order": "none"}, "notes_on_the_results": {"notes": ["The field's k-mesh was a little too coarse. So the response is corrected by two thirds of the change that r²SCAN shows from that mesh to a converged one, since HSE06's electronic permittivity changed by about that share in our tests. Uncorrected, its mean is 3.77.", "The remaining notes are on the crystal's structure and ground state.", "The crystal lies 8 meV per atom above another structure of this formula, a measured one (COD 2002270) in space group Pna2_1."]}, "run_times": {"this_property": ["HSE06 single point (28 atoms, 12 k-points): 1.7 min on 16 vCPUs (AMD EPYC).", "HSE06 DFPT permittivity and Born charges with their ground state (28 atoms, 12 k-points): 24 min on 16 vCPUs (AMD EPYC).", "r²SCAN DFPT permittivity and Born charges with their ground state, 2 runs (28 atoms): 36 s (12 k-points) and 3.0 min (40 k-points, 160-point k-mesh for the field's response in a reduced basis) on 16 vCPUs (AMD EPYC).", "Together these used 7.9 vCPU-hours."]}}